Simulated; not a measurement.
{"formula": "Bi5O7(NO3)", "space_group": "P2_1/c", "property": "point defect", "of": {"defect": "Pb on Bi's site", "site": ["Bi", "4e", 0.3018, 0.5613, 0.4132]}, "method": {"name": "r²SCAN supercell at one k-point, searched from several starting structures in PBEsol, relaxed in VASP, given its energies by single points in our DFT code, corrected for its size, and set against HSE06's band edges", "program": "VASP 6.6.1 for the supercells' structures, with our DFT code for their energies, our DFT code for the band edges and the permittivity, and pydefect 0.10.1 for the correction", "known_error": "Twenty-four acceptors' levels were 0.26 eV from measured ones on average, and mostly too deep; formation energies were 0.5 eV off for Schottky and Frenkel pairs, nearly all in halides, and a like calculation of neutral oxygen vacancies was 0.8 eV off. All those tests but the oxygen vacancies' had VASP's energies for the supercells, and not our DFT code's. The cells weren't relaxed again in our DFT code, which would usually change the energies only slightly."}, "notes": ["Spin–orbit coupling is left out, and could move a level in the 6p shell of Pb by half an eV or more, though hardly one in its 6s shell.", "Its structure at a charge of +1 isn't described here, and may differ by bonds that are broken or made. Only the nearest neighbours are listed, so longer bonds may be left out. In such a compound of Bi, HSE06's gap may be too wide as well as too narrow, and the levels' depths err with it. The edges' error also passes into the formation energies of charged states, and of those with a shallow or localised carrier."], "caution": "Some of these results are doubtful; see the notes after them.", "values": {"host_band_gap_eV": 3.91, "stable_charges": null, "transition_levels": [{"charges": "+2/+1", "above_valence_band_eV": null, "below_conduction_band_eV": null}, {"charges": "+1/-1", "above_valence_band_eV": null, "below_conduction_band_eV": null}], "formation_energy_with_fermi_level_at_valence_band_top_eV": {"+2": -0.33, "+1": null, "-1": 1.99}, "formation_energy_with_fermi_level_in_mid_gap_eV": 0.04, "growth_for_these_energies": {"chemical_potentials_from_elements_at_0_K_eV": {"Pb": -2.33, "Bi": -2.7}, "in_equilibrium_with": ["N₂ gas at 1000 K and 1 bar", "solid Bi₂O₃ from the Materials Project", "solid Pb₂Bi₂O₇ (structure by analogy)"]}, "unpaired_electrons": {"+2": 1, "+1": 0, "-1": 0}}, "structure": {"cell": {"a": 8.644, "b": 23.362, "c": 5.559, "beta": 108.34}, "sites": [["Bi", "4e", 0.0013, 0.2014, 0.1984], ["Bi", "4e", 0.3018, 0.5613, 0.4132], ["Bi", "4e", 0.3476, 0.6879, 0.905], ["Bi", "4e", 0.3478, 0.189, 0.8778], ["Bi", "4e", 0.3622, 0.0615, 0.4013], ["N", "4e", 0.0035, 0.0741, 0.6867], ["O", "4e", 0.0692, 0.6105, 0.9789], ["O", "4e", 0.0685, 0.5302, 0.7821], ["O", "4e", 0.145, 0.7453, 0.6602], ["O", "4e", 0.1496, 0.083, 0.8171], ["O", "4e", 0.1596, 0.234, 0.6006], ["O", "4e", 0.2525, 0.641, 0.529], ["O", "4e", 0.3986, 0.1455, 0.5705], ["O", "4e", 0.4579, 0.5291, 0.7729], ["O", "4e", 0.4805, 0.7427, 0.7164], ["O", "4e", 0.4877, 0.5968, 0.2937]], "relaxed_in": "r²SCAN", "starting_structure": "a measured one from the Crystallography Open Database"}, "ground_state": {"method": "r²SCAN", "program": "our DFT code", "energy_above_hull_meV_per_atom": 0, "magnetic_order": "none"}, "notes_on_the_results": {"notes": ["Charges from +3 to −1 were calculated, in a supercell of 128 atoms whose images lie 8.7 Å apart. There, at one mean-value k-point, away from Γ, VASP relaxed 17 defect structures with PBEsol, and then, with r²SCAN, the best at each charge that the defect held. A relaxation stops, often at its first step in the second functional, once it is predicted to gain under 4 meV more in the first or 8 meV in the second, and that gain is counted. One that runs out of steps may have up to 50 meV left. The size correction (after Kumagai and Oba) uses a static permittivity of 18 to 24 by axis. Of three sites it is on the one that is lowest at a charge of −1, by 0.18 and 0.38 eV in PBEsol. Its other charges were started only there, and on another site its levels may differ. Of the five sites that Bi has, only three were calculated.", "Aligned by the mean electrostatic potential, HSE06's valence-band top lies 0.49 eV below r²SCAN's, and its conduction-band bottom 0.41 eV above r²SCAN's, whose gap is 3.01 eV with the supercell's settings. These values leave out spin–orbit coupling, which narrows the ground state's gap by 0.06 eV. Unless it is said below, a deep level stays put while those edges move, so its depth changes by that edge's shift.", "The formation energies and levels are from single points in our DFT code with r²SCAN, at the same k-point, on the structures that VASP relaxed: the perfect cell's and the defect's at charges of +3, +2, +1, 0 and −1, and also as the trapped hole distorts it. The elements' energies are our DFT code's too, as the chemical potentials are. The structures, the spins, the orbitals that decide which states count and the relaxation that follows a capture are VASP's. So are r²SCAN's own gap and band edges above.", "At a charge of −1, it has 3 O at 2.20 to 2.35 Å, where Bi had 3 O at 2.06 to 2.16 Å. At a charge of +2, with one unpaired electron and 80% of the atoms' spin on two O, it has 4 O at 2.21 to 2.65 Å, where Bi had 3 O at 2.06 to 2.16 Å, and lies 0.6 Å off the site, and one O atom has moved 1.4 Å off its site, and two O have formed a bond of 1.36 Å.", "By these energies the crystal can't form from N₂ and O₂ at 1000 K and 1 bar (−1.03 eV for N and −1.10 eV for O), so the growth that needs the least of those gases is taken, whether or not it is the best.", "The following capture's numbers are only for information, and aren't settled, since one of its two states is never stable. At a charge of 0 the defect can capture an electron from the conduction-band bottom, which frees 3.16 eV. The atoms then move, by 5.5 amu^½ Å in mass-weighted distance, and give 0.78 eV to phonons, so the emission peaks at 2.38 eV. Of that relaxation, 0.13 eV is the correction for the cell's size, mostly for the ions' polarisation beyond it. The motion and its forces are only those within the cell. By the forces that set off that motion, the phonons' mean energy is 55 meV, and so the Huang–Rhys factor is 14. That makes the band 0.49 eV wide at half its height in the cold, and 0.55 eV at 300 K. The two states' parabolas cross 1.8 eV up, which is the classical barrier to capture without light. Any error in HSE06's gap passes into these energies. This capture is at the level (0/−1), 0.75 eV above the valence-band top and 3.16 eV below the conduction-band bottom. That isn't among the levels above, since the state at a charge of 0 misses being stable by 0.02 eV where it comes nearest. In that state the hole traps itself. 33% of its orbital is on one O, with 20% on one Bi and 23% in all on two more O, up to 4.3 Å away. The first O's 2 bonds to Bi, of 2.20 to 2.38 Å, change by between −0.13 and +0.16 Å, and its bond to Pb, of 2.21 Å, lengthens by 0.10 Å. The O moves 0.21 Å relative to those neighbours.", "These further numbers aren't settled. A state at a charge of +3 isn't counted, since this method can't put a further, loosely held hole on the same footing as the trapped first one. If it is counted, then by r²SCAN's own states, at +3, +2, +1, 0 and −1, without the trapped one, (+3/+2) lies 0.74 eV above the valence-band top.", "The closed shell at a charge of +1 came out unstable beside a stable open one, from whose structure it wasn't started. So a lower form or spin of it may have been missed, and its energy and levels aren't settled.", "These numbers aren't settled, and are only for information. The charges that came out stable are +2 and −1. With the Fermi level at the valence-band top, the formation energy came out at 0.70 eV at a charge of +1. Counted from the valence-band top, the runs put the level (+2/−1) at 0.78 eV.", "With the Fermi level at the valence-band top, the formation energy is 1.24 eV at a charge of 0. By these runs that charge is never stable.", "With the Fermi level less than 0.17 eV above the valence-band top, or less than 1.92 eV below the conduction-band bottom, its energy is below zero, so it would form until it had pushed the Fermi level back.", "The remaining notes are on the crystal's structure and ground state.", "Without spin–orbit coupling, a wide gap in r²SCAN of an oxide of Bi is typically within about 10% of the measured edge of absorption."]}, "run_times": {"this_property": ["Our DFT code, r²SCAN single point, 2 runs (64 atoms): 11 s (12 k-points) and 36 s (40 k-points) on 16 vCPUs (AMD EPYC).", "Our DFT code, HSE06 single point with band energies (64 atoms, 6 k-points, bands at 1 k-point): 5.1 min on 32 vCPUs (AMD EPYC).", "Our DFT code, r²SCAN single point with band energies (64 atoms, 20 k-points, bands at 4 k-points): 26 s on 16 vCPUs (AMD EPYC).", "Our DFT code, r²SCAN DFPT Γ-point phonons, permittivity and Born charges with their ground state (64 atoms, 12 k-points, further k-points of its own for the field's response): 8.8 min on 16 vCPUs (AMD EPYC).", "Our DFT code, r²SCAN DFPT Γ-point phonons with their ground state (64 atoms, 40 k-points): 58 min on 16 vCPUs (AMD EPYC).", "pydefect, finite-size charge corrections, 31 runs: 2 to 8 s each on 4 vCPUs, summing to 96 s.", "Our DFT code, r²SCAN single point, 7 runs (128 atoms, 1 k-point): from 87 s (charged cell) to 4.4 min (spin-polarised) on 4 vCPUs (Intel Xeon), summing to 20 min.", "Our DFT code, r²SCAN single point with band energies (64 atoms, 20 k-points, bands at 12 k-points): 3.5 min on 4 vCPUs (Intel Xeon).", "Its runs, timed or not, include those on the perfect crystal, and any on an element, but not those behind its hull of competing phases."]}}